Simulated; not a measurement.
{"formula": "Sm2Fe2O3Se2", "space_group": "I4/mmm", "property": "band gap", "method": {"name": "HSE06, without phonons or spin–orbit coupling", "program": "our DFT code", "known_error": "In our tests on 44 magnetic insulators of 3d metals, HSE06 missed the measured gap, mostly an edge of absorption, by 0.7 eV on average, and was usually too wide."}, "notes": ["Whether the gap is direct is judged in the zone of the magnetic cell, which is 4 times as large as the crystal's primitive cell and folds its bands.", "Real 4f levels can lie within the gap, and absorb light below it.", "HSE06 can hold up moments and open a false gap in a compound that is really a metal, as many with one d electron or a mixed valence are.", "Excitations within a partly filled d shell can absorb light far below this gap.", "The remaining notes are on the crystal's structure and ground state.", "Sm is calculated as trivalent, with its 4f electrons held in the core, so their moment and levels are left out. Its PAW file is pslibrary's, regenerated with an added f projector that was set by agreement with VASP.", "Sm's empty 4f level may really lie below the conduction band, and narrow the gap.", "r²SCAN can choose the wrong magnetic order, or give one to a crystal that really has none.", "r²SCAN puts the magnetic metals Cr, Fe and Co too low in energy beside many of their compounds, so this crystal's energy above the hull may be too high."], "structure": {"cell": {"a": 3.985, "c": 18.636}, "sites": [["Sm", "4e", 0, 0, 0.1881], ["Fe", "4c", 0, 0.5, 0], ["O", "2a", 0, 0, 0], ["O", "4d", 0, 0.5, 0.25], ["Se", "4e", 0, 0, 0.4014]], "relaxed_in": "r²SCAN", "starting_structure": "a calculated one from the Materials Project"}, "values": {"band_gap_eV": 2.85, "gap_type": "indirect", "least_direct_gap_eV": 2.97}, "ground_state": {"method": "r²SCAN", "program": "our DFT code", "energy_above_hull_meV_per_atom": 57, "band_gap_eV": 0.56, "magnetic_order_without_4f_moments": "antiferromagnetic"}, "run_times": {"this_property": ["Our DFT code, HSE06 single point with band energies (36 atoms, 12 k-points, bands at 4 k-points, spin-polarised): 14 min on 32 vCPUs (AMD EPYC)."]}}